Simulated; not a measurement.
{"formula": "RbCl", "space_group": "Fm-3m", "property": "a first look at the phonon spectrum and its stability", "method": {"name": "harmonic phonons in a learned potential, starting from the crystal as relaxed in r²SCAN+rVV10", "program": "the learned potential PET-MAD", "settings": {"potential": "PET-MAD"}, "run_in": "PET-MAD", "by_quantity": ["standard entropy: PET-MAD, harmonic, on a structure that the potential relaxed and DFT didn't, at 298 K", "heat capacity: PET-MAD, harmonic, at constant volume, on a structure that the potential relaxed and DFT didn't, at 298 K", "highest phonon at Γ without LO–TO splitting: PET-MAD, harmonic, on a structure that the potential relaxed and DFT didn't"], "in_general": "The potential, and not DFT, relaxes the crystal. Force constants come from moving each atom in a supercell. A potential has no electric fields or spins, so the LO–TO splitting is missing. In PET-MAD, 14 of 217 non-magnetic crystals known at room temperature have imaginary modes, and nine in ten of the stable ones' entropies lie within 8% of measured ones (CRC Handbook; Robie and Hemingway, 1995). The potential gives the forces, and no DFT is run. Our own scripts relax the crystal, and find the force constants and frequencies at the calculated wavevectors. phonopy interpolates, and the scripts sum over its modes."}, "notes": ["Harmonic phonons in the learned potential PET-MAD, which learned r²SCAN, from moving each atom in a supercell at least 22 Å across. The potential itself relaxed the crystal, to 36.12 Å³ per atom, and every value here is for that structure, which DFT didn't relax. The potential has no electric fields, so a polar insulator's LO–TO splitting is missing, and the top of its spectrum may be too low.", "Dispersion: every mode's frequency in cm⁻¹ along three lines from Γ, in the reciprocal axes of the conventional cell, up to the wave that doubles the primitive cell. A point with * is interpolated."], "structure": {"cell": {"a": 6.547}, "sites": [["Rb", "4a", 0, 0, 0], ["Cl", "4b", 0.5, 0.5, 0.5]], "relaxed_in": "r²SCAN+rVV10", "starting_structure": "a measured one from the Crystallography Open Database"}, "values": {"has_no_imaginary_phonon_by_a_learned_potential": true, "lowest_optical_phonon_at_Γ_(negative_if_imaginary)_by_a_learned_potential_in_cm⁻¹": 119, "highest_phonon_at_Γ_without_the_LO_shift_by_a_learned_potential_in_cm⁻¹": 119, "lowest_phonon_among_the_waves_that_double_the_cell_(negative_if_imaginary)_by_a_learned_potential_in_cm⁻¹": 45, "most_imaginary_phonon_(negative_or_0_if_there_is_none)_by_a_learned_potential_in_cm⁻¹": 0, "top_of_the_phonon_spectrum_by_a_learned_potential_in_cm⁻¹": 170, "mean_phonon_frequency_by_a_learned_potential_in_cm⁻¹": 95, "ratio_of_the_lowest_phonon_gap's_upper_edge_to_its_lower_(1_if_there_is_no_gap)_by_a_learned_potential": 1.09, "zero-point_energy_by_a_learned_potential_in_meV_per_atom": 17.8, "vibrational_entropy_at_298_K_by_a_learned_potential_in_J/(K·mol_of_atoms)": 46.6, "harmonic_heat_capacity_at_298_K_by_a_learned_potential_in_J/(K·mol_of_atoms)": 24.5}, "notes_on_the_results": {"notes": ["Stability: no mode is imaginary at the wavevectors that were calculated, and the interpolation finds none between them, though it can miss a weak instability to a uniform strain.", "At Γ the optical modes are at 119 (×3) cm⁻¹. The whole spectrum's top is 170 cm⁻¹.", "On the zone's boundary, where a wave doubles the cell, the lowest mode at each point is 45 cm⁻¹ at X and 69 cm⁻¹ at L. The softest has 75% of its kinetic energy on Rb and 25% on Cl, and moves the atoms mostly across the wavevector. Rb moves furthest.", "Branches, with each element's share of their kinetic energy: 3 from 0 to 100 cm⁻¹ (86% Rb, 14% Cl); 3 from 109 to 170 cm⁻¹ (86% Cl, 14% Rb). The gap between them is 9 cm⁻¹ wide, and the frequency of its upper edge is 1.09 times that of its lower edge.", "The mean frequency is 95 cm⁻¹. By element it is 74 for Rb and 117 for Cl. At 298 K the root-mean-square displacement along one axis is 0.155 Å for Rb and 0.156 Å for Cl.", "The zero-point energy is 17.8 meV per atom, and the vibrational free energy, with it, is −65 meV per atom at 298 K, −241 at 600 K and −534 at 1000 K. At 298 K the entropy is 46.6 and the heat capacity at constant volume 24.5 J/(K·mol of atoms), which is 98% of 3R. These leave out anharmonicity, thermal expansion and any part of the electrons or spins.", "Along (ζ, 0, 0), ζ = 0: 0 (×3), 119 (×3); ζ = 1/4*: 22 (×2), 45, 122 (×2), 149; ζ = 1/2: 33 (×2), 81, 122 (×2), 147; ζ = 3/4*: 42 (×2), 85, 123 (×2), 134; ζ = 1: 45 (×2), 76, 124 (×2), 134.", "Along (ζ, ζ, 0), ζ = 0: as above; ζ = 1/4: 27, 43, 54, 115, 121, 168; ζ = 1/2: 51, 68, 88, 109, 125, 145; ζ = 3/4: 57, 70, 72, 119, 130, 131; ζ = 1: 45 (×2), 76, 124 (×2), 134.", "Along (ζ, ζ, ζ), ζ = 0: as above; ζ = 1/8*: 26 (×2), 32, 119 (×2), 151; ζ = 1/4*: 47 (×2), 60, 117 (×2), 170; ζ = 3/8*: 62 (×2), 90, 112 (×2), 154; ζ = 1/2: 69 (×2), 100, 109 (×2), 148."]}, "run_times": {"this_calculation": ["The learned potential PET-MAD, relaxation, and finite-displacement phonons in a supercell (256 atoms, 12 displacements): 25 s on 4 vCPUs (AMD EPYC).", "phonopy, phonon spectrum and thermal properties from given force constants (2 atoms): 2 s on 4 vCPUs (AMD EPYC).", "phonopy, phonon dispersion from given force constants (2 atoms): 1 s on 4 vCPUs (AMD EPYC).", "Together these used 1.9 vCPU-minutes."]}}